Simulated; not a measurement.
{"formula": "EuCl2", "space_group": "Pnma", "property": "surface energy and band edges", "of": {"face": "(0 0 1)", "termination": "Cl, with Eu at 0.43 Å, Cl at 0.85 Å and Cl at 2.11 Å beneath it as cut"}, "method": {"name": "r²SCAN+rVV10 on a slab, with HSE06 for the band edges that are marked so", "program": "our DFT code", "known_error": "Magnets with a gap are untested, and on ten faces of other crystals ionisation energies were on average 0.8 eV too low in r²SCAN and 0.4 eV off in HSE06, and up to 1.7 and 1.1 too low."}, "notes": ["The slab was started in the crystal's magnetic order, and no other was tried at the face.", "The moments are sizes, for each element's outermost atoms, however deep those lie. Each is within a sphere whose radius is about 0.4 of its atom's shortest bond, so a change in that bond at the face changes the value by that alone.", "The cut breaks 18.2 Eu–Cl (2.88 to 3.38 Å) bonds per nm², for the two new faces together.", "The slab's atoms weren't shaken in DFT, so any distortion that orders the orbitals at the face may have been missed. In our tests with a U on six faces whose ions have a choice of orbitals, shaking lowered two surface energies, by 12 and 23%.", "The slab is bare and stoichiometric. A learned potential (PET-OMat) chose its cut and starting positions, from which r²SCAN+rVV10 relaxed it, with its middle held. A reconstruction may have been missed.", "The remaining notes are on the crystal's structure and ground state.", "r²SCAN can make the volume of a compound of divalent Eu 5% too small.", "Going by its formulas, the lowest mixture of competing phases holds more trivalent Eu than the crystal does. r²SCAN binds that ion too weakly, and so puts the crystal too low against that mixture, by up to about 30 meV per atom.", "r²SCAN puts europium's filled 4f states too high, so the real gap may be much wider than r²SCAN's.", "r²SCAN+rVV10 can choose the wrong magnetic order, or give one to a crystal that really has none."], "values": {"surface_energy_J_per_m2": 0.45, "ionisation_energy_eV": 2.91, "electron_affinity_eV": 1.7, "ionisation_energy_hse06_eV": 4.66, "electron_affinity_hse06_eV": 1.3, "gap_at_face_eV": 1.21, "tensile_surface_stress_averaged_over_directions_N_per_m": 0.0, "outer_atoms_move_out_from_slab_middle_A": {"Cl": 0.13}, "moment_within_spheres_of_topmost_atoms_μB": {"Eu": 6.87}, "their_moment_within_spheres_in_the_crystal_μB": {"Eu": 6.87}}, "structure": {"cell": {"a": 7.447, "b": 4.435, "c": 8.902}, "sites": [["Eu", "4c", 0.2496, 0.25, 0.118], ["Cl", "4c", 0.0248, 0.25, 0.8334], ["Cl", "4c", 0.1435, 0.25, 0.4291]], "relaxed_in": "r²SCAN+rVV10", "starting_structure": "a calculated one from the Materials Project", "slab": {"atoms": 36, "thickness_A": 26.7, "surface_cell": {"a": 4.43, "b": 7.45, "gamma": 90.0}}}, "ground_state": {"method": "r²SCAN+rVV10", "program": "our DFT code", "energy_above_hull_meV_per_atom": 0, "magnetic_order": "ferromagnetic"}, "notes_on_the_results": {"notes": ["The band edges in HSE06 rest on its gap for the crystal, of 3.37 eV. With divalent europium this gap depends on the code: VASP's is usually about 0.3 eV narrower than our DFT code's."]}, "run_times": {"this_property": ["The learned potential PET-OMat, first guess at the structure, which DFT may not use (12 atoms): 8 s on 4 vCPUs (AMD EPYC).", "The learned potential PET-OMat, screening and relaxations of candidate slabs, 3 runs (at most 96 atoms): from 55 s (1 face) to 5.8 min (13 faces) on 16 vCPUs (AMD EPYC), summing to 7.8 min.", "Our DFT code, r²SCAN+rVV10 relaxation in a fixed cell, 8 runs (spin-polarised, cell with vacuum): from 27 s (24 atoms, 8 k-points, 5 steps) to 82 s (60 atoms, 6 k-points, 4 steps) on 16 vCPUs (AMD EPYC), summing to 7.3 min.", "Our DFT code, r²SCAN+rVV10 single point, 12 runs (spin-polarised): from 10 s (12 atoms, 140 k-points) to 68 s (60 atoms, 9 k-points, cell with vacuum) on 16 vCPUs (AMD EPYC), summing to 6.1 min.", "Our DFT code, r²SCAN+rVV10 single point, 4 runs (spin-polarised): from 19 s (12 atoms, 45 k-points) to 50 s (24 atoms, 6 k-points, cell with vacuum) on 4 vCPUs (AMD EPYC), summing to 2.0 min.", "Our DFT code, r²SCAN+rVV10 single point with band energies, 4 runs (spin-polarised, cell with vacuum): from 79 s (36 atoms, 15 k-points, bands at 26 k-points) to 2.7 min (60 atoms, 9 k-points, bands at 14 k-points) on 16 vCPUs (AMD EPYC), summing to 8.2 min.", "Our DFT code, r²SCAN+rVV10 single point with band energies (12 atoms, 45 k-points, bands at 1 k-point, spin-polarised): 17 s on 4 vCPUs (AMD EPYC).", "Our DFT code, HSE06 single point with band energies (12 atoms, 45 k-points, bands at 3 k-points, spin-polarised): 51 s on 16 vCPUs (AMD EPYC).", "Our DFT code, HSE06 single point, 4 runs (spin-polarised, cell with vacuum): from 91 s (24 atoms, 6 k-points) to 2.6 min (24 atoms, 8 k-points) on 16 vCPUs (AMD EPYC), summing to 8.3 min.", "Together these used 10 vCPU-hours.", "These runs were for 4 cuts of its faces together."]}}